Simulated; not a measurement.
{"material": "PbFI on In₂Se₃-down", "family": "stacked monolayers of unlike semiconductors", "design": {"first": "In2Se3-down", "second": "PbFI"}, "what": "The band offsets of one monolayer on another. The barrier for an electron is the second sheet's conduction edge less the first's, and for a hole the first's valence edge less the second's. Where a sheet's two faces are of different elements, the one named last faces the other sheet. A polar sheet's free structure may be given either way up. No sheet's stability was tested. Structures are Cartesian, in Å.", "method": "Each free sheet is relaxed in r²SCAN+rVV10 within its structure type, after a rough relaxation in PBEsol. Its band edges against the vacuum are HSE06's, with r²SCAN's shift by spin–orbit coupling. A slightly strained common cell, relaxed in r²SCAN+rVV10, adds the dipole that joining makes. It stands for a twisted or incommensurate stack, on which the spacing and binding depend. The sheets' mixing of states and screening of each other are left out, as are excitons, and an alloy is one ordered cell. All is in VASP, without spin polarisation.", "check_against_measurements": {"summary": "No barrier for electrons was scored against a measurement in this family. Five between dichalcogenides of Mo, W or Pt were missed by 0.07 eV on average (Baranowski 2017, Li 2021, Catanzaro 2023, Zhao 2024, Zhang 2025). The one that was found for another sheet, from MoS₂ into BN, is converted from two measurements for holes that disagree (Xing 2020, Huberich 2026), and the calculation is 1.3 eV under their mean. The barrier for holes failed its check, mostly through doubtful measurements that it missed by up to 2.8 eV, as from WSe₂ into SnS₂ (Zribi 2019). It was 0.4 to 0.5 eV too small into BN from three dichalcogenides (Ulstrup 2019, Sushko 2020, Magorrian 2022), and 0.4 too large from MoSe₂ into PbI₂ (Xiao 2020). From WS₂ into GaS it is 0.97 eV, against 0.58 for stoichiometric GaS and 0.92 for a sulphur-poor film (Lu 2021). The least change below is a guess from those misses. No binding energy was checked.", "properties": {"barrier for electrons": {"bar": "unchecked", "least_change_taken_as_resolved": "0.6 eV"}}, "failed": {"barrier for holes": "an error in a change of 1.12 eV, against a bar of 0.35 and 1.07 for predicting no change, mostly through three doubtful measurements among nine"}}, "caution": "Some of these results are doubtful; see the notes after them.", "first": {"name": "In2Se3-down", "formula": "In2Se3", "structure_type": "the polar α form, whose octahedral In is nearer the other sheet for up, and whose tetrahedral In for down", "edges_against_the_facing_vacuum_eV": {"r2SCAN": {"valence": -5.31, "conduction": -4.104}, "HSE06": {"valence": -5.556, "conduction": -3.999}, "HSE06_with_spin_orbit_shift": {"valence": -5.501, "conduction": -3.997}}, "edges_in_this_cell's_zone": ["Γ", "Γ"], "gap_eV": 1.504, "least_direct_gap_eV": 1.504, "vacuum_rise_from_far_to_facing_side_eV": -1.433, "before_relaxing": {"symbols": ["Se", "In", "Se", "In", "Se"], "cell": [[4.0348, 0.0, 0.0], [-2.0174, 3.494239, 0.0], [0.0, 0.0, 20.217328]], "positions": [[0.0, 0.0, 7.0], [0.0, 2.329493, 8.199109], [0.0, 2.329493, 10.819109], [2.0174, 1.164746, 12.018218], [0.0, 0.0, 13.217328]]}, "relaxed": {"symbols": ["Se", "In", "Se", "In", "Se"], "cell": [[4.032916, 0.0, 0.0], [-2.016458, 3.492607, 0.0], [0.0, 0.0, 20.744168]], "positions": [[0.0, 0.0, 7.0], [-0.0, 2.328405, 8.237844], [-0.0, 2.328405, 10.748834], [2.016458, 1.164202, 12.42927], [0.0, 0.0, 13.744168]]}}, "second": {"name": "PbFI", "formula": "PbIF", "structure_type": "square, like PbFCl", "edges_against_the_facing_vacuum_eV": {"r2SCAN": {"valence": -6.856, "conduction": -4.096}, "HSE06": {"valence": -7.173, "conduction": -3.957}, "HSE06_with_spin_orbit_shift": {"valence": -6.892, "conduction": -4.119}}, "edges_in_this_cell's_zone": ["0.31 Å⁻¹ from Γ", "Γ"], "gap_eV": 2.774, "least_direct_gap_eV": 3.157, "vacuum_rise_from_far_to_facing_side_eV": 0.0, "before_relaxing": {"symbols": ["I", "Pb", "F", "F", "Pb", "I"], "cell": [[3.944, 0.0, 0.0], [0.0, 3.944, 0.0], [0.0, 0.0, 20.2392]], "positions": [[0.0, 1.972, 7.0], [1.972, 0.0, 8.89], [0.0, 0.0, 10.1196], [1.972, 1.972, 10.1196], [0.0, 1.972, 11.3492], [1.972, 0.0, 13.2392]]}, "relaxed": {"symbols": ["I", "Pb", "F", "F", "Pb", "I"], "cell": [[4.173174, 0.0, 0.0], [0.0, 4.173174, 0.0], [0.0, 0.0, 20.123695]], "positions": [[0.0, 2.086587, 7.0], [2.086587, 0.0, 8.608933], [0.0, 0.0, 10.061847], [2.086587, 2.086587, 10.061847], [0.0, 2.086587, 11.514761], [2.086587, 0.0, 13.123695]]}}, "alignment": "type II, with electrons in PbFI and holes in In₂Se₃-down, 1.32 eV apart", "barriers_from_first_into_second_eV": {"electron": -0.182, "hole": 1.452}, "stack": {"principal_strains": [[0.007, -0.0121], [0.0126, -0.0068]], "spacing_A": 3.68, "rigid_binding_meV_per_A2": 10.37, "rise_of_second_sheet_by_the_dipole_eV": -0.061, "before_relaxing": {"symbols": ["Se", "In", "Se", "In", "Se", "Se", "In", "Se", "In", "Se", "Se", "In", "Se", "In", "Se", "Se", "In", "Se", "In", "Se", "Se", "In", "Se", "In", "Se", "Se", "In", "Se", "In", "Se", "Se", "In", "Se", "In", "Se", "Se", "In", "Se", "In", "Se", "Se", "In", "Se", "In", "Se", "Se", "In", "Se", "In", "Se", "Se", "In", "Se", "In", "Se", "Se", "In", "Se", "In", "Se", "Se", "In", "Se", "In", "Se", "Se", "In", "Se", "In", "Se", "Se", "In", "Se", "In", "Se", "I", "Pb", "F", "F", "Pb", "I", "I", "Pb", "F", "F", "Pb", "I", "I", "Pb", "F", "F", "Pb", "I", "I", "Pb", "F", "F", "Pb", "I", "I", "Pb", "F", "F", "Pb", "I", "I", "Pb", "F", "F", "Pb", "I", "I", "Pb", "F", "F", "Pb", "I", "I", "Pb", "F", "F", "Pb", "I", "I", "Pb", "F", "F", "Pb", "I", "I", "Pb", "F", "F", "Pb", "I", "I", "Pb", "F", "F", "Pb", "I", "I", "Pb", "F", "F", "Pb", "I"], "cell": [[11.952045, 0.0, 0.0], [-5.976022, 17.584574, 0.0], [0.0, 0.0, 30.341863]], "positions": [[3.984015, 14.067659, 13.744168], [3.984015, 11.723049, 12.506324], [3.984015, 11.723049, 9.995334], [1.992007, 12.895354, 8.314898], [3.984015, 14.067659, 7.0], [5.976022, 10.550744, 13.744168], [5.976022, 8.206134, 12.506324], [5.976022, 8.206134, 9.995334], [3.984015, 9.37844, 8.314898], [5.976022, 10.550744, 7.0], [7.96803, 7.033829, 13.744168], [7.96803, 4.689219, 12.506324], [7.96803, 4.689219, 9.995334], [5.976022, 5.861525, 8.314898], [7.96803, 7.033829, 7.0], [9.960037, 3.516915, 13.744168], [9.960037, 1.172305, 12.506324], [9.960037, 1.172305, 9.995334], [7.96803, 2.34461, 8.314898], [9.960037, 3.516915, 7.0], [0.0, 14.067659, 13.744168], [0.0, 11.723049, 12.506324], [0.0, 11.723049, 9.995334], [-1.992007, 12.895354, 8.314898], [0.0, 14.067659, 7.0], [1.992007, 10.550744, 13.744168], [1.992007, 8.206134, 12.506324], [1.992007, 8.206134, 9.995334], [0.0, 9.37844, 8.314898], [1.992007, 10.550744, 7.0], [3.984015, 7.033829, 13.744168], [3.984015, 4.689219, 12.506324], [3.984015, 4.689219, 9.995334], [1.992007, 5.861525, 8.314898], [3.984015, 7.033829, 7.0], [5.976022, 3.516915, 13.744168], [5.976022, 1.172305, 12.506324], [5.976022, 1.172305, 9.995334], [3.984015, 2.34461, 8.314898], [5.976022, 3.516915, 7.0], [7.96803, 0.0, 13.744168], [1.992007, 15.239963, 12.506324], [1.992007, 15.239963, 9.995334], [0.0, 16.412269, 8.314898], [7.96803, 0.0, 7.0], [-3.984015, 14.067659, 13.744168], [-3.984015, 11.723049, 12.506324], [-3.984015, 11.723049, 9.995334], [5.976022, 12.895354, 8.314898], [-3.984015, 14.067659, 7.0], [-1.992007, 10.550744, 13.744168], [-1.992007, 8.206134, 12.506324], [-1.992007, 8.206134, 9.995334], [7.96803, 9.37844, 8.314898], [-1.992007, 10.550744, 7.0], [0.0, 7.033829, 13.744168], [0.0, 4.689219, 12.506324], [0.0, 4.689219, 9.995334], [-1.992007, 5.861525, 8.314898], [0.0, 7.033829, 7.0], [1.992007, 3.516915, 13.744168], [1.992007, 1.172305, 12.506324], [1.992007, 1.172305, 9.995334], [0.0, 2.34461, 8.314898], [1.992007, 3.516915, 7.0], [3.984015, 0.0, 13.744168], [-1.992007, 15.239963, 12.506324], [-1.992007, 15.239963, 9.995334], [-3.984015, 16.412269, 8.314898], [3.984015, 0.0, 7.0], [0.0, 0.0, 13.744168], [5.976022, 15.239963, 12.506324], [5.976022, 15.239963, 9.995334], [3.984015, 16.412269, 8.314898], [0.0, 0.0, 7.0], [4.792017, 13.35843, 23.341863], [1.804006, 13.35843, 21.73293], [3.298011, 14.823811, 20.280016], [3.298011, 11.893049, 20.280016], [4.792017, 13.35843, 18.827102], [1.804006, 13.35843, 17.218168], [7.780028, 10.427668, 23.341863], [4.792017, 10.427668, 21.73293], [6.286022, 11.893049, 20.280016], [6.286022, 8.962287, 20.280016], [7.780028, 10.427668, 18.827102], [4.792017, 10.427668, 17.218168], [-1.184006, 13.35843, 23.341863], [-4.172017, 13.35843, 21.73293], [-2.678011, 14.823811, 20.280016], [-2.678011, 11.893049, 20.280016], [-1.184006, 13.35843, 18.827102], [-4.172017, 13.35843, 17.218168], [1.804006, 10.427668, 23.341863], [-1.184006, 10.427668, 21.73293], [0.31, 11.893049, 20.280016], [0.31, 8.962287, 20.280016], [1.804006, 10.427668, 18.827102], [-1.184006, 10.427668, 17.218168], [4.792017, 7.496906, 23.341863], [1.804006, 7.496906, 21.73293], [3.298011, 8.962287, 20.280016], [3.298011, 6.031525, 20.280016], [4.792017, 7.496906, 18.827102], [1.804006, 7.496906, 17.218168], [7.780028, 4.566143, 23.341863], [4.792017, 4.566143, 21.73293], [6.286022, 6.031525, 20.280016], [6.286022, 3.100762, 20.280016], [7.780028, 4.566143, 18.827102], [4.792017, 4.566143, 17.218168], [10.768039, 1.635381, 23.341863], [7.780028, 1.635381, 21.73293], [9.274034, 3.100762, 20.280016], [9.274034, 0.17, 20.280016], [10.768039, 1.635381, 18.827102], [7.780028, 1.635381, 17.218168], [-1.184006, 7.496906, 23.341863], [7.780028, 7.496906, 21.73293], [-2.678011, 8.962287, 20.280016], [9.274034, 6.031525, 20.280016], [-1.184006, 7.496906, 18.827102], [7.780028, 7.496906, 17.218168], [1.804006, 4.566143, 23.341863], [-1.184006, 4.566143, 21.73293], [0.31, 6.031525, 20.280016], [0.31, 3.100762, 20.280016], [1.804006, 4.566143, 18.827102], [-1.184006, 4.566143, 17.218168], [4.792017, 1.635381, 23.341863], [1.804006, 1.635381, 21.73293], [3.298011, 3.100762, 20.280016], [3.298011, 0.17, 20.280016], [4.792017, 1.635381, 18.827102], [1.804006, 1.635381, 17.218168], [1.804006, 16.289192, 23.341863], [-1.184006, 16.289192, 21.73293], [6.286022, 0.17, 20.280016], [0.31, 14.823811, 20.280016], [1.804006, 16.289192, 18.827102], [-1.184006, 16.289192, 17.218168], [-4.172017, 16.289192, 23.341863], [4.792017, 16.289192, 21.73293], [0.31, 0.17, 20.280016], [6.286022, 14.823811, 20.280016], [-4.172017, 16.289192, 18.827102], [4.792017, 16.289192, 17.218168]]}, "relaxed": {"symbols": ["Se", "In", "Se", "In", "Se", "Se", "In", "Se", "In", "Se", "Se", "In", "Se", "In", "Se", "Se", "In", "Se", "In", "Se", "Se", "In", "Se", "In", "Se", "Se", "In", "Se", "In", "Se", "Se", "In", "Se", "In", "Se", "Se", "In", "Se", "In", "Se", "Se", "In", "Se", "In", "Se", "Se", "In", "Se", "In", "Se", "Se", "In", "Se", "In", "Se", "Se", "In", "Se", "In", "Se", "Se", "In", "Se", "In", "Se", "Se", "In", "Se", "In", "Se", "Se", "In", "Se", "In", "Se", "I", "Pb", "F", "F", "Pb", "I", "I", "Pb", "F", "F", "Pb", "I", "I", "Pb", "F", "F", "Pb", "I", "I", "Pb", "F", "F", "Pb", "I", "I", "Pb", "F", "F", "Pb", "I", "I", "Pb", "F", "F", "Pb", "I", "I", "Pb", "F", "F", "Pb", "I", "I", "Pb", "F", "F", "Pb", "I", "I", "Pb", "F", "F", "Pb", "I", "I", "Pb", "F", "F", "Pb", "I", "I", "Pb", "F", "F", "Pb", "I", "I", "Pb", "F", "F", "Pb", "I"], "cell": [[11.952045, 0.0, 0.0], [-5.976022, 17.584574, 0.0], [0.0, 0.0, 30.552167]], "positions": [[3.986398, 14.059614, 13.770791], [3.982107, 11.735377, 12.520007], [3.982532, 11.719023, 10.007886], [1.991628, 12.890251, 8.320467], [3.984272, 14.073485, 7.003333], [5.985814, 10.545141, 13.752823], [5.973197, 8.218141, 12.512], [5.974627, 8.202291, 10.00227], [3.984988, 9.372282, 8.320148], [5.97554, 10.557128, 7.000266], [7.970574, 7.019978, 13.736542], [7.967413, 4.694823, 12.50633], [7.968038, 4.685256, 9.998657], [5.975296, 5.854804, 8.321983], [7.9674, 7.038831, 7.0], [9.955195, 3.502904, 13.755641], [9.95981, 1.180563, 12.514363], [9.959551, 1.167814, 10.004903], [7.966433, 2.341992, 8.32173], [9.959822, 3.523322, 7.002128], [-0.004129, 14.060053, 13.767895], [0.002402, 11.734992, 12.517833], [0.002171, 11.719052, 10.006091], [-1.993019, 12.888547, 8.323361], [-0.001929, 14.072952, 7.002655], [1.99081, 10.543603, 13.776058], [1.991589, 8.216987, 12.523487], [1.990998, 8.20153, 10.010702], [-0.000238, 9.369304, 8.319504], [1.992218, 10.555595, 7.003777], [3.988485, 7.028584, 13.77026], [3.984943, 4.699743, 12.519535], [3.984732, 4.686488, 10.007584], [1.993217, 5.85463, 8.322352], [3.983347, 7.040134, 7.003027], [5.98086, 3.505339, 13.760062], [5.977318, 1.181762, 12.515968], [5.976712, 1.169099, 10.004859], [3.9846, 2.338696, 8.320605], [5.975444, 3.524399, 7.000321], [1.992269, 17.569135, 13.763795], [1.992287, 15.248732, 12.517943], [1.993421, 15.234722, 10.007444], [-0.001467, 16.406562, 8.322163], [7.967357, 0.006679, 7.005218], [-3.981718, 14.068382, 13.741113], [-3.984764, 11.734823, 12.503253], [7.966779, 11.721429, 9.994883], [5.977126, 12.889324, 8.320949], [-3.982411, 14.074052, 7.001405], [-2.00069, 10.544574, 13.74438], [-1.988182, 8.216302, 12.507404], [-1.989633, 8.202816, 9.998562], [7.967124, 9.370399, 8.319009], [-1.991343, 10.556816, 7.00092], [-0.007065, 7.027273, 13.76755], [-0.000667, 4.698617, 12.519234], [-0.000635, 4.68753, 10.007647], [9.960014, 5.856193, 8.321382], [0.00151, 7.038069, 7.001957], [1.992153, 3.515928, 13.767613], [1.989908, 1.187888, 12.515996], [1.99148, 1.171401, 10.004898], [0.000895, 2.340603, 8.321778], [1.992559, 3.524338, 7.001791], [-1.995162, 17.583256, 13.758611], [-1.985757, 15.25198, 12.511707], [-1.990305, 15.239687, 10.001683], [-3.984154, 16.406095, 8.319471], [3.98418, 0.007033, 7.002109], [5.978221, 17.57962, 13.761791], [5.971117, 15.251123, 12.513552], [5.973026, 15.238438, 10.003069], [3.985067, 16.406856, 8.323696], [0.000261, 0.007493, 7.003197], [4.791998, 13.359324, 23.551419], [1.804169, 13.356242, 21.951103], [3.297349, 14.823989, 20.492556], [3.298002, 11.893342, 20.494732], [4.789671, 13.357394, 19.051391], [1.806633, 13.357785, 17.428453], [7.780327, 10.427807, 23.551923], [4.791744, 10.427307, 21.950314], [6.285218, 11.891221, 20.495319], [6.284538, 8.964096, 20.496757], [7.778819, 10.427866, 19.056056], [4.779634, 10.426519, 17.445048], [-1.184165, 13.359281, 23.551366], [-4.171944, 13.357108, 21.949829], [-2.677431, 14.824157, 20.493162], [-2.677286, 11.891791, 20.495335], [-1.181233, 13.358277, 19.053032], [-4.175362, 13.34489, 17.458787], [1.804233, 10.427804, 23.552167], [-1.183988, 10.427362, 21.949846], [0.311144, 11.894046, 20.494805], [0.310731, 8.961405, 20.496537], [1.804771, 10.427164, 19.049147], [-1.171101, 10.42572, 17.456964], [4.791956, 7.495916, 23.551713], [1.804191, 7.498188, 21.951234], [3.29726, 8.962164, 20.496744], [3.297232, 6.030305, 20.493237], [4.789121, 7.497767, 19.051468], [1.806972, 7.498284, 17.430313], [7.779986, 4.565602, 23.551146], [4.792017, 4.567356, 21.951203], [6.285475, 6.029047, 20.494043], [6.286086, 3.099769, 20.491007], [7.779658, 4.564401, 19.053817], [4.785124, 4.570873, 17.433398], [10.768281, 1.635258, 23.551536], [7.779946, 1.634992, 21.951845], [9.274395, 3.099713, 20.491565], [9.274226, 0.171652, 20.491582], [10.768227, 1.634702, 19.051321], [7.779697, 1.646162, 17.429911], [-1.18433, 7.49597, 23.551649], [7.780122, 7.497636, 21.949675], [-2.677696, 8.963678, 20.497419], [9.274665, 6.029531, 20.493807], [-1.180912, 7.49715, 19.05343], [7.775907, 7.506761, 17.465436], [1.80392, 4.565417, 23.551293], [-1.18382, 4.567038, 21.950942], [0.311233, 6.031056, 20.493399], [0.310211, 3.098473, 20.491478], [1.804731, 4.567941, 19.049764], [-1.176893, 4.575821, 17.439496], [4.792331, 1.635212, 23.551535], [1.80395, 1.636296, 21.952045], [3.298863, 3.098513, 20.491373], [3.297564, 0.170744, 20.491568], [4.791468, 1.636002, 19.051087], [1.804606, 1.627782, 17.42696], [1.803817, 16.289565, 23.55143], [-1.183775, 16.288174, 21.951701], [6.28563, 0.171675, 20.492369], [0.310978, 14.823331, 20.49262], [1.804461, 16.287174, 19.05014], [-1.179743, 16.280901, 17.433976], [-4.172263, 16.289416, 23.551221], [4.792113, 16.287786, 21.951836], [0.309777, 0.170997, 20.491679], [6.285469, 14.824481, 20.493068], [-4.172277, 16.29124, 19.052763], [4.787192, 16.286234, 17.429484]]}}, "notes_on_the_results": {"known_limit": "In In₂Se₃'s name, up and down say only which of its faces meets the other sheet: the one nearer its octahedral In for up, and the one nearer its tetrahedral In for down. So one word means opposite directions of polarisation in the first sheet and in the second, and a stack of one of each has both sheets polarised the same way.", "warnings": ["One barrier is too near zero for this method to settle the type of alignment."]}, "run_times": ["r²SCAN+rVV10 relaxation of a free sheet in VASP, on 8×8 k-points, 2 runs (5 to 6 atoms): 721 to 1,431 s each on 16 vCPUs (AMD EPYC).", "r²SCAN and HSE06 bands of a free sheet in VASP, on 12×12 k-points, 2 runs (5 to 6 atoms): 525 to 859 s each on 16 vCPUs (AMD EPYC, Intel Xeon).", "r²SCAN bands of a free sheet with spin–orbit coupling in VASP, on 24×24 k-points, 2 runs (5 to 6 atoms): 746 to 965 s each on 16 vCPUs (AMD EPYC).", "r²SCAN+rVV10 search for the stack's spacing in VASP, on 2×2 k-points (147 atoms): 17,822 s on 60 vCPUs (Intel Xeon).", "r²SCAN+rVV10 relaxation of the stack in VASP, on 2×2 k-points, 2 runs (147 atoms): 4,737 to 7,638 s each on 60 vCPUs (Intel Xeon).", "r²SCAN+rVV10 energy and dipole of the stack in VASP, on 2×2 k-points (147 atoms): 6,048 s on 60 vCPUs (Intel Xeon).", "r²SCAN+rVV10 energy and dipole of the stack's lower sheet in VASP, on 2×2 k-points (75 atoms): 5,370 s on 60 vCPUs (Intel Xeon).", "r²SCAN+rVV10 energy and dipole of the stack's upper sheet in VASP, on 2×2 k-points (72 atoms): 1,309 s on 60 vCPUs (Intel Xeon)."]}